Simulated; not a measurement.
{"formula": "BaO2", "space_group": "C2/c", "property": "point defect", "of": {"defect": "Ba vacancy"}, "method": {"name": "HSE06 supercell at one k-point, with the atoms held where r²SCAN left them after a search in PBEsol, and corrected for its size", "program": "VASP 6.6.1, with our DFT code for the band gap and the permittivities, and pydefect 0.10.1 for the correction"}, "notes": ["Charges from +2 to −2 were calculated, in a supercell of 54 atoms whose images lie 9.5 Å apart. There, at one mean-value k-point, away from Γ, VASP relaxed twelve defect structures with PBEsol, and then, with r²SCAN, the best at each charge that the defect held. A relaxation stops, often at its first step in the second functional, once it is predicted to gain under 4 meV more in the first or 8 meV in the second, and that gain is counted. One that runs out of steps may have up to 50 meV left. The size correction (after Kumagai and Oba) uses a static permittivity of 13.2 to 19.2 by axis.", "Each charge's spin was chosen at a k-point that splits degenerate levels, and in PBEsol unless another came close there, so a higher one may be the true one.", "The remaining notes are on the crystal's structure and ground state.", "The gap in r²SCAN is typically 20 to 30% too narrow, by our tests."], "caution": "Some of these results are doubtful; see the notes after them.", "structure": {"cell": {"a": 6.978, "b": 4.308, "c": 6.764, "beta": 101.95}, "sites": [["Ba", "4e", 0, 0.1712, 0.25], ["O", "8f", 0.1882, 0.371, 0.9433]], "relaxed_in": "r²SCAN", "starting_structure": "a calculated one from the Alexandria database"}, "values": {"host_band_gap_eV": 4.99, "stable_charges": [0, -1, -2], "further_charges_may_be_stable": true, "transition_levels": [{"charges": "0/-1", "above_valence_band_eV": null, "below_conduction_band_eV": null}, {"charges": "-1/-2", "above_valence_band_eV": 0.85, "below_conduction_band_eV": 4.14}]}, "ground_state": {"method": "r²SCAN", "program": "our DFT code", "energy_above_hull_meV_per_atom": 32, "magnetic_order": "none"}, "notes_on_the_results": {"notes": ["VASP then ran HSE06 on three of the defect's structures and on the perfect cell, with the atoms held. Those are the states that were stable in r²SCAN or might become so, and the hybrid hasn't tested any other charge. The valence-band top is the perfect cell's highest level, moved by r²SCAN's step from its k-point to the true top, and the gap of 5.0 eV is HSE06's by our DFT code.", "A carrier is widely spread in the hybrid. In so small a cell its exchange with itself and the size correction then make its level too deep, so that isn't settled. In our tests such acceptors came out 0.15 to 0.35 eV deeper than measured.", "As the Fermi level rises through the gap, the defect's charge goes from 0 to −1, then −2. (0/−1) isn't settled, and came out 0.45 eV above the valence-band top and 4.54 eV below the conduction-band bottom. (−1/−2) lies 0.85 eV above the valence-band top and 4.14 eV below the conduction-band bottom. No positive state was found to be stable in the gap.", "Counting from the valence-band top, the study from r²SCAN's energies, in the same gap, has (0/−1) not settled; (−1/−2) at 1.19 eV.", "At a charge of 0, with two unpaired electrons and 78% of the atoms' spin on eight O, its 10 nearest O (at first 2.57 to 2.97 Å away) move by up to 0.3 Å outwards. At a charge of −1, with one unpaired electron and 87% of the atoms' spin on five O, its 10 nearest O (at first 2.57 to 2.97 Å away) move by up to 0.3 Å outwards. At a charge of −2, its 10 nearest O (at first 2.57 to 2.97 Å away) move about 0.15 Å outwards.", "At a charge of 0, HSE06 leaves a force of 2.2 eV/Å, net of any in the perfect cell, on an atom, so that state might gain up to some tenths of an eV by relaxing. At a charge of 0 a carrier has a wide orbital, which in so small a cell gains up to 0.15 eV too much by exchange with itself, so it may be bound that much less.", "The study in r²SCAN has these doubts, which the hybrid hasn't tested. Two or more of the vacancy's holes can bond the anions around it in many ways, and the search began from few of those. In our tests on cations' vacancies a wider one lowered some states by over 1 eV, and changed the stable charges of 25 of 38, mostly by adding a positive one low in the gap. So at the charges that hold that many holes the energy may be too high, and a stable charge or a level may be missing or wrong.", "HSE06 often makes so wide a gap too narrow, by a few tenths of an eV or, in the widest, by over 2 eV, so levels may lie further from one edge or both than is given, and one just inside the true gap may be missed.", "The remaining notes are on the crystal's structure and ground state.", "The crystal lies 32 meV per atom above another structure of this formula, a measured one (COD 9013413) in space group I4/mmm."], "on_the_method": {"known_error": "This sort of defect wasn't checked systematically, but donors' levels deeper than 0.1 eV were 0.3 eV from measured ones on average, and anion vacancies' 0.5 eV."}}, "run_times": {"this_property": ["Our DFT code, r²SCAN single point (6 atoms, 96 k-points): 5 s on 4 vCPUs (AMD EPYC).", "Our DFT code, HSE06 single point with band energies (6 atoms, 63 k-points, bands at 3 k-points): 26 s on 16 vCPUs (AMD EPYC).", "Our DFT code, r²SCAN single point with band energies (6 atoms, 196 k-points, bands at 4 k-points): 9 s on 4 vCPUs (AMD EPYC).", "Our DFT code, r²SCAN DFPT Γ-point phonons, permittivity and Born charges with their ground state (6 atoms, 96 k-points, further k-points of its own for the field's response): 13 s on 16 vCPUs (AMD EPYC).", "pydefect, finite-size charge corrections, 13 runs: 2 to 4 s each on 4 vCPUs, summing to 36 s.", "Its runs, timed or not, include those on the perfect crystal, and the semilocal search for the defect's structures."]}}